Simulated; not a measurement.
{"formula": "BiTeI", "space_group": "P2_1/m", "property": "point defect", "of": {"defect": "Mn on Bi's site"}, "method": {"name": "HSE06 supercell at one k-point, with the atoms held where r²SCAN+rVV10 left them after a search in PBEsol, and corrected for its size", "program": "VASP 6.6.1, with our DFT code for the band gap and the permittivities, and pydefect 0.10.1 for the correction", "known_error": "Twelve levels of V to Ni in five semiconductors, none an oxide or halide, lay 0.2 eV too near the valence band on average and up to 0.75."}, "notes": ["Charges from +4 to −2 were calculated, in a supercell of 48 atoms whose images lie 13.5 Å apart. There, at one mean-value k-point, away from Γ, VASP relaxed 40 defect structures with PBEsol, and then, with r²SCAN+rVV10, the best at each charge that the defect held. A relaxation stops, often at its first step in the second functional, once it is predicted to gain under 4 meV more in the first or 8 meV in the second, and that gain is counted. One that runs out of steps may have up to 50 meV left. The size correction (after Kumagai and Oba) uses a static permittivity of 8 to 36 by axis.", "Only the nearest neighbours are listed, so longer bonds may be left out.", "The remaining notes are on the crystal's structure and ground state.", "Without spin–orbit coupling, the gap in r²SCAN+rVV10 of a compound of Pb, Bi or Po can be far wider than the real one, as it is in PbTe and Bi₂Te₃.", "With spin–orbit coupling a gap in r²SCAN+rVV10 is usually too narrow, so it needn't be nearer the real one than the gap without."], "caution": "Some of these results are doubtful; see the notes after them.", "structure": {"cell": {"a": 6.97, "b": 4.36, "c": 7.677, "beta": 90.81}, "sites": [["Bi", "2e", 0.0129, 0.25, 0.2288], ["Te", "2e", 0.7359, 0.25, 0.9208], ["I", "2e", 0.273, 0.25, 0.5887]], "relaxed_in": "r²SCAN+rVV10", "starting_structure": "a calculated one from the Alexandria database"}, "values": {"host_band_gap_eV": 1.73, "stable_charges": [1, 0, -1], "transition_levels": [{"charges": "+1/0", "above_valence_band_eV": 0.16, "below_conduction_band_eV": 1.57}, {"charges": "0/-1", "above_valence_band_eV": 0.34, "below_conduction_band_eV": 1.39}]}, "ground_state": {"method": "r²SCAN+rVV10", "program": "our DFT code", "energy_above_hull_meV_per_atom": 10, "magnetic_order": "none"}, "notes_on_the_results": {"notes": ["VASP then ran HSE06 on six of the defect's structures and on the perfect cell, with the atoms held. Those are the states that were stable in r²SCAN or might become so, with any other spin that lay lowest in PBEsol but that neither of the two could hold, and the hybrid hasn't tested any other charge. The valence-band top is the perfect cell's highest level, moved by r²SCAN's step from its k-point to the true top, and the gap of 1.7 eV is HSE06's by our DFT code. These values leave out spin–orbit coupling, which narrows the ground state's gap by 1.02 eV.", "As the Fermi level rises through the gap, the defect's charge goes from +1 to 0, then −1. (+1/0) lies 0.16 eV above the valence-band top and 1.57 eV below the conduction-band bottom. (0/−1) lies 0.34 eV above the valence-band top and 1.39 eV below the conduction-band bottom.", "Counting from the valence-band top, the study from r²SCAN+rVV10's energies, in the same gap, has (+1/0) at 0.35 eV; (0/−1) at 0.56 eV.", "At a charge of +1, with three unpaired electrons and 80% of the atoms' spin on one Mn, it has 3 Te at 2.72 Å and 3 I at 2.82 Å, where Bi had 3 Te at 3.03 Å and 3 I at 3.28 Å. At a charge of 0, with four unpaired electrons and 88% of the atoms' spin on one Mn, it has 3 Te at 2.72 to 2.86 Å and 3 I at 2.76 to 3.01 Å, where Bi had 3 Te at 3.03 Å and 3 I at 3.28 Å. At a charge of −1, with five unpaired electrons and 97% of the atoms' spin on one Mn, it has 3 Te at 2.87 to 2.90 Å and 3 I at 2.98 to 3.10 Å, where Bi had 3 Te at 3.03 Å and 3 I at 3.28 Å.", "In HSE06 some of the charge is in a band at a charge of +4, +2 and −2, so those are left out.", "At a charge of +4 at least one starting structure didn't settle, or rearranged the whole cell, and is left out. Where Mn has a partly filled d or f shell, its levels are less sure, since its structures and spins come from semilocal functionals, and a hybrid too can misplace such a shell.", "The charge 0 is stable by only 0.09 eV, which is within this method's error, so it may not be stable at all.", "The remaining notes are on the crystal's structure and ground state.", "The crystal lies 10 meV per atom above another structure of this formula, one from the Materials Project in space group P3m1."]}, "run_times": {"this_property": ["Our DFT code, r²SCAN single point, 2 runs (6 atoms): 10 s (48 k-points) and 14 s (168 k-points) on 4 vCPUs (Intel Xeon).", "Our DFT code, r²SCAN single point with band energies, 4 runs (6 atoms): from 11 s (105 k-points, bands at 4 k-points) to 26 s (48 k-points, bands at 95 k-points) on 4 vCPUs (Intel Xeon), summing to 65 s.", "Our DFT code, HSE06 single point with band energies (6 atoms, 48 k-points, bands at 5 k-points): 60 s on 16 vCPUs (AMD EPYC).", "Our DFT code, r²SCAN DFPT Γ-point phonons, permittivity and Born charges with their ground state (6 atoms, 72 k-points, 270-point k-mesh for the density and further k-points of its own for the field's response): 55 s on 16 vCPUs (AMD EPYC).", "pydefect, finite-size charge corrections, 46 runs: 2 to 5 s each on 4 vCPUs, summing to 2.2 min.", "Its runs, timed or not, include those on the perfect crystal, and the semilocal search for the defect's structures."]}}